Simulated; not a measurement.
{"formula": "Sr2BiAlSe5", "space_group": "Cmc2_1", "property": "spin–orbit splittings at the band edges", "method": {"name": "r²SCAN with spin–orbit coupling", "program": "dft", "known_error": "In our tests on 11 semiconductors with no atom heavier than tellurium, r²SCAN's split-off energies were typically 5% under the measured ones (in Carrier and Wei, arXiv:cond-mat/0403409), while its gaps are usually too narrow, and its spin splittings have had only one test against measurement (Sakano et al., arXiv:1205.3005)."}, "notes": ["The bands, and so the gap, were made self-consistent with spin–orbit coupling, with no atom moved.", "Coordinates of k are in the reciprocal axes of the conventional cell.", "The remaining notes are on the crystal's structure and ground state.", "Without spin–orbit coupling, the gap in r²SCAN+rVV10 of a compound of Pb, Bi or Po can be far wider than the real one, as it is in PbTe and Bi₂Te₃.", "With spin–orbit coupling a gap in r²SCAN+rVV10 is usually too narrow, so it needn't be nearer the real one than the gap without."], "values": {"r²SCAN_gap_without_the_coupling_eV": 2.09, "r²SCAN_gap_with_the_coupling_eV": 1.53, "valence_top_at": "near k = (0.21, 0.96, 0)", "conduction_bottom_at": "near k = (0, 0.96, 0.12)", "valence_spin_splitting_meV": 30, "conduction_spin_splitting_meV": 5, "conduction_spin_splitting_coefficient_α_eV_Å": 0.2}, "structure": {"cell": {"a": 4.112, "b": 18.415, "c": 12.969}, "sites": [["Sr", "4a", 0, 0.1129, 0], ["Sr", "4a", 0, 0.1247, 0.3527], ["Bi", "4a", 0, 0.2046, 0.6494], ["Al", "4a", 0, 0.4468, 0.2618], ["Se", "4a", 0, 0.0301, 0.6619], ["Se", "4a", 0, 0.2869, 0.996], ["Se", "4a", 0, 0.3215, 0.3155], ["Se", "4a", 0, 0.3527, 0.6745], ["Se", "4a", 0, 0.4931, 0.9207]], "relaxed_in": "r²SCAN+rVV10", "starting_structure": "a calculated one from the Alexandria database"}, "ground_state": {"method": "r²SCAN+rVV10", "program": "dft", "energy_above_hull_meV_per_atom": 3, "magnetic_order": "none"}, "notes_on_the_results": {"notes": ["Without the coupling, neither edge is a threefold level that lies clear of the other bands, so no split-off energy is given.", "Spins at the valence edge: the band's two branches lie 30 meV apart. The edge is a valley away from the k-points at which time reversal makes them meet, so it has no linear coefficient. Of such points the band comes nearest to the edge at Γ, 188 meV lower, near which its branches part by 2αk, with α of 0.27 eV Å along [1 0 0], 0.15 along [0 1 0], and next to nothing at right angles to both.", "Spins at the conduction edge: the band's two branches lie 4.9 meV apart. The edge lies 0.062 Å⁻¹ from the zone-boundary point k = (0, 1, 0), where time reversal makes them meet, and 2.3 meV lower than the band there. Near that point they part by 2αk, with a linear coefficient α of 0.20 eV Å along [0 1 0] and next to nothing across it. The edge was found in a direction in which α is under 0.05 eV Å. The spins keep mostly to one axis, along [1 0 0]. Their component along it makes up 98% of their squared length, with each direction of k weighted by its splitting squared. Rashba's pattern makes up 34% of the spins' squared length, with the same weights."]}, "run_times": {"this_property": ["r²SCAN single point, 2 runs (18 atoms): 19 s (20 k-points) and 36 s (80 k-points) on 4 vCPUs (AMD EPYC).", "r²SCAN single point with band energies, 3 runs (18 atoms, 20 k-points): from 17 s (bands at 29 k-points) to 22 s (bands at 48 k-points) on 16 vCPUs (AMD EPYC), summing to 57 s.", "r²SCAN single point with band energies (18 atoms, 20 k-points, bands at 4 k-points): 21 s on 4 vCPUs (AMD EPYC).", "r²SCAN+SOC single point with band energies (18 atoms, 20 k-points, with a search for the band edges over many further k-points): 2.8 min on 16 vCPUs (AMD EPYC).", "Together these used 65 vCPU-minutes."]}}